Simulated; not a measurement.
{"formula": "Tl2TcBr2F4", "space_group": "C2/m", "property": "electric field gradients and quadrupole couplings", "method": {"name": "r²SCAN+rVV10", "program": "dft", "known_error": "In our tests on 74 crystals, none a known magnet or with a U, 83 quadrupole couplings lay typically 10% from the measured ones, but small ones can be far off, and in four salts with nearly degenerate d orbitals Fe's Mössbauer splittings were mostly 1.6 to 3 times too large."}, "notes": ["The gradients are for atoms at rest. Vzz is the tensor's principal value of largest size. A coupling is the size of eQVzz/h, for the isotope's tabulated quadrupole moment Q (Stone, IAEA, INDC(NDS)-0833, 2021).", "Spin–orbit coupling is left out, which can move the gradients at and beside Tl. In our tests it moved some heavy elements' by next to nothing, and Bi's in Bi₂Se₃ by over half.", "We haven't compared a gradient at Tl with measurement, so the known error doesn't cover it.", "The gradients are those of the magnetic state, whose order, uneven filling of the orbitals or slight distortion can give a site a gradient or an asymmetry that the structure's symmetry forbids. Where it makes a site's atoms differ, the largest is given. An NQR line leaves out the hyperfine field of that order, which would split it.", "The remaining notes are on the crystal's structure and ground state.", "Without a U, the gap in r²SCAN+rVV10 of a compound with moments on an open d shell can be several times too narrow.", "r²SCAN+rVV10 can choose the wrong magnetic order, or give one to a crystal that really has none."], "caution": "Some of these results are doubtful; see the notes after them.", "structure": {"cell": {"a": 11.859, "b": 6.354, "c": 5.029, "beta": 92.55}, "sites": [["Tl", "4i", 0.373, 0, 0.3052], ["Tc", "2a", 0, 0, 0], ["Br", "4i", 0.1892, 0, 0.7882], ["F", "8j", 0.0551, 0.2252, 0.2326]], "relaxed_in": "r²SCAN+rVV10", "starting_structure": "a calculated one from the Alexandria database"}, "values": {"sites": {"Tl": {"Vzz_1e21_V_per_m2": 6.73, "asymmetry": 0.99}, "Tc": {"Vzz_1e21_V_per_m2": 12.4, "asymmetry": 0.21, "isotope": "99Tc", "quadrupole_coupling_size_MHz": 38.8, "highest_NQR_line_MHz": 6.44}, "Br": {"Vzz_1e21_V_per_m2": 28.7, "asymmetry": 0.13, "Vzz_axis": "towards a neighbouring Tc", "isotope": "79Br", "quadrupole_coupling_size_MHz": 214, "highest_NQR_line_MHz": 107}, "F": {"Vzz_1e21_V_per_m2": 10.7, "asymmetry": 0.14}}}, "ground_state": {"method": "r²SCAN+rVV10", "program": "dft", "energy_above_hull_meV_per_atom": 46, "magnetic_order": "antiferromagnetic"}, "notes_on_the_results": {"notes": ["By Löwdin's projections, Br's p orbital along the axis of Vzz holds 1.60 electrons, and the two across it 1.83 each on average. These counts move charge from anions to cations, so they compare only between sites with like neighbours, and to about 0.03 electron. In our tests such counts followed large changes of a gradient, but not always those of about 10%.", "Where the asymmetry is near 1, Vzz's sign and axis say little."]}, "run_times": {"this_property": ["r²SCAN+rVV10 single point with electric field gradients (18 atoms, 128 k-points, spin-polarised): 28 s on 16 vCPUs (Intel Xeon).", "r²SCAN+rVV10 single point (18 atoms, 128 k-points, spin-polarised): 45 s on 16 vCPUs (Intel Xeon).", "Together these used 19 vCPU-minutes."]}}